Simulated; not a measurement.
{"formula": "TaVIr2", "space_group": "P4/mmm", "property": "Mössbauer parameters", "of": {"nucleus": "193Ir"}, "method": {"name": "r²SCAN", "program": "dft", "known_error": "These runs use the DFT code's usual PAW data, as the ground state did."}, "notes": ["The hyperfine field rests on the calculated magnetic order, leaves out its orbital and dipolar parts, which can be as large, and isn't given as a value. It has hardly been tested at this nucleus, and may be several times off.", "Spin–orbit coupling is left out, which can move the gradients at and beside Ta and Ir. In our tests it moved some heavy elements' by next to nothing, and Bi's in Bi₂Se₃ by over half.", "The gradients are those of the magnetic state, whose order, uneven filling of the orbitals or slight distortion can give a site a gradient or an asymmetry that the structure's symmetry forbids.", "A range runs over a site's atoms, which the magnetic state makes differ.", "The remaining notes are on the crystal's structure and ground state.", "r²SCAN can give a metal moments that are too large, or that the real one lacks, and can choose the wrong order."], "caution": "The crystal's structure or ground state is in some doubt; see the notes after the results.", "structure": {"cell": {"a": 3.996, "c": 3.738}, "sites": [["Ta", "1a", 0, 0, 0], ["V", "1c", 0.5, 0.5, 0], ["Ir", "2e", 0, 0.5, 0.5]], "relaxed_in": "r²SCAN", "starting_structure": "a calculated one from the Alexandria database"}, "values": {"sites": {"Ir": {"isomer_shift_mm_per_s": {"from": 1.07, "to": 1.09}, "quadrupole_splitting_mm_per_s": {"from": 0.83, "to": 1.06}, "Vzz_1e21_V_per_m2": {"from": 5.25, "to": 6.63}, "asymmetry": {"from": 0.35, "to": 0.45}, "Vzz_axis": "along c", "contact_hyperfine_field_T": null}}}, "ground_state": {"method": "r²SCAN", "program": "dft", "energy_above_hull_meV_per_atom": 17, "magnetic_order": "antiferromagnetic"}, "notes_on_the_results": {"notes": ["The parameters are for atoms at rest. Velocities are for the γ ray of 73 keV. The splitting has the sign of eQVzz, for the ground level's tabulated quadrupole moment Q of +751 mb (Stone, IAEA, INDC(NDS)-0833, 2021).", "At Ir the calculation gives a contact hyperfine field of zero.", "By Löwdin's projections in the DFT code, Ir's d orbitals hold 7.94 electrons, and dxy + dx²−y² − (dxz + dyz)/2 − dz² is −0.01, with z along the axis of Vzz. These counts move charge from anions to cations, so they compare only between sites with like neighbours, and to about 0.03 electron. A positive imbalance makes Vzz more positive, but uneven p orbitals, which aren't counted, often outweigh it.", "The isomer shift is against Ir metal, from the density at the nucleus by a straight line that is fitted to the measured shifts of 7 sites. So few sites make the known error itself unsure, and five of them are complex ions, which we calculated in salts of our own choice.", "The remaining notes are on the crystal's structure and ground state.", "In its magnetic order, a distortion strains the crystal by up to 0.4%, which is averaged out in the structure that is given."]}, "run_times": {"this_property": ["r²SCAN single point with electric field gradients (8 atoms, 3,380 k-points, spin-polarised): 94 s on 16 vCPUs (Intel Xeon).", "r²SCAN single point with electric field gradients on a coarser k-mesh as a check (8 atoms, 1,584 k-points, spin-polarised): 46 s on 16 vCPUs (Intel Xeon).", "r²SCAN single point (8 atoms, 800 k-points, spin-polarised): 28 s on 16 vCPUs (Intel Xeon).", "Together these used 45 vCPU-minutes."]}}